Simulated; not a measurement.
{"formula": "Cs2TlMn2Cl7", "space_group": "I4/mmm", "property": "effective masses", "method": {"name": "r²SCAN+U+rVV10 without spin–orbit coupling or phonons, as the bare bands' conductivity masses, averaged over each edge's carriers at 300 K", "program": "The DFT code and BoltzTraP2 26.3.1"}, "notes": ["A carrier's mass is the harmonic mean over directions.", "The distance to the next band is the least at one k-point, among the states within 0.1 eV of the edge.", "The masses are averaged over magnetic domains.", "Spin–orbit coupling on its heavy atoms can change the masses markedly.", "The moments are held in their order, which a real crystal may have lost at 300 K. Another order, even of nearly the same energy, can halve or double a heavy mass.", "These masses can depend strongly on the U, and with the same U two codes differed by a quarter in one of our tests. Real carriers in such a crystal may hop as small polarons, which are left out.", "The remaining notes are on the crystal's structure and ground state.", "In our tests on five chlorides and bromides, the gap in r²SCAN with a U was up to 1.5 eV too narrow.", "With spin–orbit coupling a gap in r²SCAN+U+rVV10 is usually too narrow, so it needn't be nearer the real one than the gap without.", "r²SCAN+U+rVV10 can choose the wrong magnetic order, or give one to a crystal that really has none."], "caution": "Some of these results are doubtful; see the notes after them.", "structure": {"cell": {"a": 5.053, "c": 26.654}, "sites": [["Cs", "4e", 0, 0, 0.1816], ["Tl", "2a", 0, 0, 0], ["Mn", "4e", 0, 0, 0.4056], ["Cl", "2b", 0, 0, 0.5], ["Cl", "4e", 0, 0, 0.3115], ["Cl", "8g", 0, 0.5, 0.0902]], "relaxed_in": "r²SCAN+U+rVV10 (U = 1.7 eV on Mn)", "starting_structure": "a calculated one from the Alexandria database"}, "values": {"electron_mass_mₑ": 4.4, "electron_masses_by_direction_mₑ": {"in the ab plane": 3.2, "along c": 22}, "electron_density_of_states_mass_mₑ": 5.9, "effective_density_of_conduction_states_at_300_K_per_cm3": 3.6e+20, "distance_to_the_next_conduction_band_of_its_spin_eV": 0.0, "hole_mass_mₑ": 8.3, "hole_masses_by_direction_mₑ": {"in the ab plane": 10, "along c": 6.2}, "hole_density_of_states_mass_mₑ": 9.2, "effective_density_of_valence_states_at_300_K_per_cm3": 7e+20, "distance_to_the_next_valence_band_of_its_spin_eV": 0.0}, "ground_state": {"method": "r²SCAN+U+rVV10", "program": "dft", "energy_above_hull_meV_per_atom": 24, "magnetic_order": "antiferromagnetic"}, "notes_on_the_results": {"notes": ["The magnetic cell is twice as large as the crystal's primitive cell. That folds the bands, so the next band can be the same one, brought from another wavevector."], "on_the_method": {"known_error": "We have no test on magnets or on bands as narrow as its electrons' and holes', whose masses depend strongly on the functional and the U, and whose real carriers often hop as small polarons."}}, "run_times": {"this_property": ["r²SCAN+U+rVV10 single point with band energies, 7 runs (24 atoms, 64 k-points, spin-polarised): from 14 s (bands at 1 k-point) to 3.8 min (bands at 320 k-points) on 16 vCPUs, summing to 11 min.", "BoltzTraP2, band interpolation and Boltzmann transport (24 atoms, 28 bands, 394 irreducible k-points): 11 s on 4 vCPUs (AMD EPYC).", "Together these used 3.0 vCPU-hours."]}}